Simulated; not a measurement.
{"formula": "Mn2Fe2NiIrAl2", "space_group": "P-4m2", "property": "orbital make-up of the electronic states", "method": {"name": "r²SCAN, with Löwdin's projections of the states", "program": "our DFT code", "known_error": "In our tests on 61 crystals, our DFT code and VASP agreed within 0.05 eV on a centre and 1 point on a share nine times in ten, but another choice of orbitals often changes a share by 10 to 60% of itself, and typically moves a centre by 0.1 eV, or by 0.3 for an early metal's d and 0.7 for a metal's p."}, "notes": ["Our DFT code projects the states on free atoms' orbitals, made orthogonal by Löwdin's method, and our own script averages over energy, so counts and shares are approximate.", "A shell's centre is the mean energy of the middle 80% of its filled states, over all its element's atoms, and its marks are the means around their 10% and 90% points. Its count includes its share of the bonds, so a formally empty shell has one too.", "Energies are from the Fermi level, and states are counted down to −12 eV, or −17 for Al 3p. A shell may have gaps between its marks, so its centre is a mean and needn't be a level. Weight in a distant band can pull a mark far out, and the centre too.", "Densities of states are of both spins, and are converged to about 5%, except beside narrow peaks and in dips. Those at the Fermi level are averaged over about 0.1 eV, so beside a steep edge they take in its tail.", "The rest of the states lies in shells that aren't named, such as most elements' outer s, or in no orbital, as between the atoms. Most metals' empty p shells aren't projected on, so their neighbours' counts and shares take in part of that weight.", "These states are calculated without spin–orbit coupling, which would split Ir 5d.", "The remaining notes are on the crystal's structure and ground state.", "r²SCAN puts the magnetic metals Cr, Fe and Co too low in energy beside many of their compounds, so one that has been made can seem unstable, most of all where that element is among its competing phases.", "r²SCAN can give a metal moments that are too large, or that the real one lacks, and can choose the wrong order."], "caution": "The crystal's structure or ground state is in some doubt; see the notes after the results.", "values": {"filled_shells": {"Mn 3d": {"electrons_per_atom": 5.7, "centre_eV": -2.55, "lower_mark_eV": -4.7, "upper_mark_eV": -0.8}, "Fe 3d": {"electrons_per_atom": 6.9, "centre_eV": -1.99, "lower_mark_eV": -4.3, "upper_mark_eV": -0.4}, "Ni 3d": {"electrons_per_atom": 8.8, "centre_eV": -2.37, "lower_mark_eV": -3.9, "upper_mark_eV": -1.1}, "Ir 5d": {"electrons_per_atom": 8.2, "centre_eV": -3.33, "lower_mark_eV": -5.3, "upper_mark_eV": -1.1}, "Al 3p": {"electrons_per_atom": 2.6, "centre_eV": -3.73, "lower_mark_eV": -6.6, "upper_mark_eV": -1.0}}, "states_at_the_fermi_level_per_eV_per_atom": 0.6, "mean_states_per_eV_per_atom_in_ranges_from_the_fermi_level": {"−1.5 to 0 eV": 1.16, "−0.3 to 0 eV": 0.79, "0 to 0.3 eV": 0.4, "0 to 1.5 eV": 0.5}, "shares_at_the_fermi_level_percent": {"Fe 3d": 45, "Mn 3d": 20, "Ir 5d": 10, "Al 3p": 10, "Ni 3d": 7, "the rest": 9}, "states_at_the_fermi_level_per_eV_per_atom_of_its_element": {"Mn 3d": 0.48, "Fe 3d": 1.09, "Ni 3d": 0.33, "Ir 5d": 0.48, "Al 3p": 0.23}}, "structure": {"cell": {"a": 4.066, "c": 6.069}, "sites": [["Mn", "2g", 0, 0.5, 0.2336], ["Fe", "1a", 0, 0, 0], ["Fe", "1c", 0.5, 0.5, 0.5], ["Ni", "1b", 0.5, 0.5, 0], ["Ir", "1d", 0, 0, 0.5], ["Al", "2g", 0, 0.5, 0.7671]], "relaxed_in": "r²SCAN", "starting_structure": "a calculated one from the Open Quantum Materials Database"}, "ground_state": {"method": "r²SCAN", "program": "our DFT code", "energy_above_hull_meV_per_atom": 95, "magnetic_order": "antiferromagnetic"}, "notes_on_the_results": {"notes": ["Within 1.5 eV of the Fermi level the density of states, per eV and atom and averaged over about 0.1 eV, is highest (1.66) at −1.35 eV. Within 1.5 eV of the Fermi level it is lowest (0.35) at +0.20 eV.", "The remaining notes are on the crystal's structure and ground state.", "In its magnetic order, a distortion strains the crystal by up to 0.4% and shifts atoms by up to 0.03 Å, which is averaged out in the structure that is given."]}, "run_times": {"this_property": ["Our DFT code, r²SCAN single point with density of states (16 atoms, 243 k-points, 1,536-point k-mesh for the density of states, spin-polarised): 2.2 min on 16 vCPUs (AMD EPYC)."]}}